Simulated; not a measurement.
{"formula": "KCu3Te2", "space_group": "C2/m", "property": "point defect", "of": {"defect": "N on Te's site", "site": ["Te", "4i", 0.4782, 0, 0.7513]}, "method": {"name": "r²SCAN supercell at one k-point, searched from several starting structures in PBEsol, corrected for its size, and set against HSE06's band edges", "program": "VASP 6.6.1, with our DFT code for the band edges and the permittivity, and pydefect 0.10.1 for the correction", "known_error": "Twenty-four acceptors' levels were 0.26 eV from measured ones on average, and mostly too deep; formation energies were 0.5 eV off for Schottky and Frenkel pairs, nearly all in halides, and a like calculation of neutral oxygen vacancies was 0.8 eV off."}, "notes": ["The band edges are HSE06's, by our DFT code, 1.4 eV apart. Aligned by the mean electrostatic potential, HSE06's valence-band top lies 0.41 eV below r²SCAN's, and its conduction-band bottom 0.07 eV above r²SCAN's, whose gap is 0.88 eV with the supercell's settings. These values leave out spin–orbit coupling, which narrows the ground state's gap by 0.06 eV. Unless it is said below, a deep level stays put while those edges move, so its depth changes by that edge's shift.", "Only the nearest neighbours are listed, so longer bonds may be left out.", "The remaining notes are on the crystal's structure and ground state.", "r²SCAN puts Cu's and Ag's filled d levels too high, so such a compound's gap is typically 0.6 to 1.1 eV too narrow, and can close."], "caution": "Some of these results are doubtful; see the notes after them.", "structure": {"cell": {"a": 16.455, "b": 4.233, "c": 8.694, "beta": 111.02}, "sites": [["K", "4i", 0.1312, 0, 0.0438], ["Cu", "4i", 0.0863, 0, 0.4147], ["Cu", "4i", 0.3004, 0, 0.5227], ["Cu", "4i", 0.4173, 0, 0.4094], ["Te", "4i", 0.2034, 0, 0.6993], ["Te", "4i", 0.4782, 0, 0.7513]], "relaxed_in": "r²SCAN", "starting_structure": "a measured one from the Crystallography Open Database"}, "values": {"stable_charges": null, "transition_levels": null, "formation_energy_with_fermi_level_at_valence_band_top_eV": null, "formation_energy_with_fermi_level_in_mid_gap_eV": null}, "ground_state": {"method": "r²SCAN", "program": "our DFT code", "energy_above_hull_meV_per_atom": 20, "magnetic_order": "none"}, "notes_on_the_results": {"notes": ["Charges from +1 to −1 were calculated, in a supercell of 48 atoms whose images lie 9.8 Å apart. There, at one mean-value k-point, away from Γ, VASP relaxed ten defect structures with PBEsol, and then, with r²SCAN, the best at each charge that the defect held. A relaxation stops, often at its first step in the second functional, once it is predicted to gain under 4 meV more in the first or 8 meV in the second, and that gain is counted. One that runs out of steps may have up to 50 meV left. The size correction (after Kumagai and Oba) uses a static permittivity taken as 10 to 20 by axis. In our DFT code's perturbation theory with r²SCAN a polar vibration is too near zero in frequency to fix the permittivity, and that vibration is taken as real and very soft. Of two sites it is on the one that is lowest at a charge of −1, by 0.09 eV in PBEsol. Its other charges were started only there, and on another site its levels may differ.", "The defect's levels aren't settled, since at a charge of −1 the whole cell rearranged. Started from the same rearrangement, the perfect supercell gains nothing that matters in PBEsol, so the rearrangement is the defect's own, and reaches too far for this cell.", "The study goes on without counting those runs of the defect, so none of the numbers below is settled. That leaves no calculated state at a charge of −1, though one there may be stable. It may lie far lower, so any formation energy below may be far too high, and any charge beyond those that were calculated is a guess. The states that are counted give no level in the gap.", "At a charge of 0, with one unpaired electron and 44% of the atoms' spin on one N and one Cu, it has 5 Cu at 1.87 to 2.14 Å, where Te had 5 Cu at 2.57 to 2.89 Å and 4 K at 3.56 to 3.63 Å (of which 4 K are now 4.15 to 4.31 Å away), and lies 0.9 Å off the site, and 3 Cu atoms have moved 0.6 to 0.8 Å off their sites.", "Formation energy, not settled: 3.36 eV with the Fermi level in mid-gap (3.36 eV at the valence-band top and 3.36 eV at the conduction-band bottom), under the conditions of growth that favour the defect most, with chemical potentials, counted from the elements at 0 K, of −1.03 eV for N and −0.34 eV for Te, in equilibrium with elemental Cu, N₂ gas at 1000 K and 1 bar, solid KCu₂Te₂ (structure by analogy) and solid K₃Cu₄Te₄ (structure by analogy). These energies put the crystal 20 meV per atom above its competing phases of other formulas, which is within the functional's error, so it is taken as level with them, which narrows the chemical potentials' range or fixes them.", "At a charge of +1 at least one starting structure didn't settle, or rearranged the whole cell, and is left out.", "These further numbers aren't settled. A state at a charge of −1 isn't counted, since the whole cell rearranged. If it is counted, then by r²SCAN's own states, at +1, 0 and −1, (0/−1) lies 0.14 eV above the valence-band top. In PBEsol the perfect supercell rearranges too, and falls by 0.26 eV, so a rearranged cell's energy may include a gain that isn't the defect's. The formation energy in mid-gap is then 2.82 eV, under the conditions of growth that favour the defect most.", "The test by which the rearrangement is called the defect's own counts from a perfect supercell that had already rearranged with no defect. By PBEsol, that cell's atoms had moved by 0.28 Å in the root mean square, and it had fallen by 0.26 eV (5 meV per atom). So at the search's rough settings the crystal itself isn't stable, and the rearrangement may not be the defect's own."]}, "run_times": {"this_property": ["Our DFT code, r²SCAN single point (12 atoms, 36 k-points): 8 s on 4 vCPUs (Intel Xeon 6975P-C).", "Our DFT code, HSE06 single point with band energies (12 atoms, 60 k-points, bands at 3 k-points): 1.7 min on 16 vCPUs (AMD EPYC 9R45).", "Our DFT code, HSE06 single point (12 atoms, 60 k-points): 71 s on 16 vCPUs (AMD EPYC 9R45).", "Our DFT code, r²SCAN single point with band energies (12 atoms, 80 k-points, bands at 4 k-points): 5 s on 16 vCPUs (Intel Xeon).", "Our DFT code, r²SCAN DFPT Γ-point phonons, permittivity and Born charges with their ground state (12 atoms, 96 k-points, further k-points of its own for the field's response): 2.1 min on 16 vCPUs (Intel Xeon).", "pydefect, finite-size charge corrections, 9 runs: 2 to 3 s each on 4 vCPUs, summing to 24 s.", "Its runs, timed or not, include those on the perfect crystal, and any on an element, but not those behind its hull of competing phases."]}}